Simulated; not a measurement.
{"formula": "Cs2CrO4", "space_group": "Pnma", "property": "dielectric response", "method": {"name": "r²SCAN perturbation theory, at 0 K", "program": "dft", "known_error": "In our tests against measurements, in r²SCAN, electronic permittivities under 5, in transition metals' compounds, were typically 10% off (4 crystals), and static ones under 20 were 4% off (85, mostly measured at room temperature)."}, "notes": ["The indices and the reflectance, at normal incidence, hold well below the gap and above the vibrations, and the polarisability is by Clausius and Mossotti's relation. A single permittivity is a mean over directions, and the single index and the reflectance follow from the mean electronic permittivity. The principal indices are listed lowest first, and the birefringence is their spread.", "Tensors have x along a and y in the plane of a and b, and a Born tensor is that of the atom at its site's listed position, with a row for each direction of the field. An element's sites are numbered in the structure's order.", "The listed frequencies are harmonic, at Γ and transverse, with each degenerate set given once. Stability away from Γ wasn't calculated.", "The remaining notes are on the crystal's structure and ground state.", "In a chromate or an alkali metal's vanadate, the gap in r²SCAN can be too wide, as four were by 15 to 23% in our tests."], "structure": {"cell": {"a": 8.452, "b": 6.295, "c": 11.216}, "sites": [["Cs", "4c", 0.0153, 0.25, 0.1949], ["Cs", "4c", 0.3315, 0.25, 0.9101], ["Cr", "4c", 0.2647, 0.25, 0.5799], ["O", "4c", 0.208, 0.25, 0.4393], ["O", "4c", 0.4583, 0.25, 0.5876], ["O", "8d", 0.1948, 0.0361, 0.6455]], "relaxed_in": "r²SCAN", "starting_structure": "a measured one from the Crystallography Open Database"}, "values": {"static_permittivity": 7.02, "electronic_permittivity": 2.81, "ionic_permittivity": 4.21, "refractive_index": 1.68, "principal_refractive_indices": [1.671, 1.672, 1.687], "birefringence": 0.016, "reflectance_below_the_gap": 0.064, "electronic_polarisability_Å3_per_formula_unit": 13.4, "static_permittivity_tensor": [[6.55, 0, 0], [0, 7.56, 0], [0, 0, 6.94]], "electronic_permittivity_tensor": [[2.79, 0, 0], [0, 2.85, 0], [0, 0, 2.79]], "born_charges_e": [{"site": "Cs1", "mean": 1.45, "tensor": [[1.39, 0, 0.02], [0, 1.46, 0], [0.01, 0, 1.51]]}, {"site": "Cs2", "mean": 1.35, "tensor": [[1.43, 0, -0.05], [0, 1.37, 0], [0.02, 0, 1.25]]}, {"site": "Cr", "mean": 2.74, "tensor": [[2.74, 0, -0.03], [0, 2.82, 0], [0.04, 0, 2.67]]}, {"site": "O1", "mean": -1.4, "tensor": [[-0.91, 0, -0.48], [0, -0.81, 0], [-0.46, 0, -2.48]]}, {"site": "O2", "mean": -1.32, "tensor": [[-2.61, 0, -0.04], [0, -0.64, 0], [-0.08, 0, -0.7]]}, {"site": "O3", "mean": -1.41, "tensor": [[-1.02, -0.52, 0.32], [-0.57, -2.1, 0.74], [0.27, 0.7, -1.12]]}], "infrared_active_frequencies_cm-1": [39, 52, 63, 64, 65, 66, 77, 82, 94, 98, 103, 104, 109, 109, 118, 124, 353, 354, 361, 393, 395, 396, 403, 406, 900, 901, 910, 911, 915, 925, 952], "permittivity_that_each_adds": [0.03, 0.1, 0.08, 0.02, 0.12, 0.04, 0.86, 0.01, 0.99, 0.08, 0.64, 0.06, 0.5, 0.14, 0.09, 0.13, 0.0, 0.0, 0.0, 0.01, 0.0, 0.0, 0.01, 0.0, 0.02, 0.0, 0.11, 0.08, 0.09, 0.0, 0.0], "other_optical_frequencies_cm-1": [31, 42, 43, 45, 48, 51, 52, 52, 55, 57, 57, 59, 69, 79, 83, 83, 87, 93, 97, 101, 103, 104, 107, 110, 112, 113, 115, 117, 124, 352, 352, 355, 356, 356, 394, 395, 396, 399, 401, 404, 407, 899, 901, 906, 911, 912, 912, 913, 927, 941], "highest_polar_longitudinal_frequency_cm-1": 961}, "measured": ["Measured: refractive index 1.75 (powder, at 589 nm, least principal value, grain immersion in white light).", "Measured: refractive index 1.762 (powder, at 589 nm, greatest principal value, grain immersion in white light)."], "ground_state": {"method": "r²SCAN", "program": "dft", "energy_above_hull_meV_per_atom": 0, "magnetic_order": "none"}, "notes_on_the_results": {"notes": ["Of the 4.21 that the ions add to the mean permittivity, 0.99 comes from the vibration at 94 cm⁻¹ (kinetic energy 37% O, 36% Cs and 27% Cr), 0.86 from that at 77 cm⁻¹ (68% O, 18% Cs and 14% Cr) and 0.64 from that at 103 cm⁻¹ (61% O, 21% Cs and 17% Cr). The lowest vibration that adds 0.1 or more is at 65 cm⁻¹ (88% Cs), and adds 0.12. The polar vibrations' mean frequency, weighted by what each adds and taken over inverse squares, is 91 cm⁻¹.", "The lowest optical vibration's kinetic energy is 72% Cs and 21% O, and the highest one's 68% O and 32% Cr.", "The structure's symmetry forbids piezoelectricity."]}, "run_times": {"this_property": ["r²SCAN DFPT Γ-point phonons, permittivity and Born charges with their ground state (28 atoms, 16 k-points, further k-points of its own for the field's response): 1.7 min on 16 vCPUs (Intel Xeon)."]}}